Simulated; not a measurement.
{"formula": "LiCo(SeO4)2", "space_group": "C2/m", "property": "Bader charges", "method": {"name": "r²SCAN+U (U = 2.3 eV on Co), with Bader's analysis of the density", "program": "our DFT code", "known_error": "In our tests on over 100 crystals, our DFT code's and VASP's mean charges of an element differed by 0.01 e in the median, and by about 0.3 e at most, in perchlorates, where our DFT code's match a calculation with all the electrons."}, "notes": ["A Bader charge is not an oxidation state: in a salt it's usually smaller, and in an alloy it also counts how the atoms share the space.", "Our own script averages the atoms' charges, and gives any maximum of the density on a bond between two like atoms of a non-metal or metalloid to those atoms.", "The remaining notes are on the crystal's structure and ground state.", "In our tests on oxides, the gap in r²SCAN with a U missed measured ones by 0.5 eV on average, and was about as often too wide as too narrow.", "r²SCAN+U can choose the wrong magnetic order, or give one to a crystal that really has none."], "values": {"mean_charges_e": {"Li": 0.92, "Co": 1.84, "Se": 2.99, "O": -1.09}, "mean_basin_volumes_Å3": {"Li": 3.3, "Co": 7.6, "Se": 8.2, "O": 14.4}}, "structure": {"cell": {"a": 8.104, "b": 5.437, "c": 6.488, "beta": 91.59}, "sites": [["Li", "2a", 0, 0, 0], ["Co", "2c", 0, 0, 0.5], ["Se", "4i", 0.3486, 0, 0.2614], ["O", "4i", 0.2379, 0, 0.4731], ["O", "4i", 0.2424, 0, 0.0496], ["O", "8j", 0.0284, 0.2536, 0.7269]], "relaxed_in": "r²SCAN+U (U = 2.3 eV on Co)", "starting_structure": "a calculated one, made by putting other elements into a structure from the Materials Project or the Crystallography Open Database and relaxing it with the learned potential PET-OMat"}, "ground_state": {"method": "r²SCAN+U", "program": "our DFT code", "energy_above_hull_meV_per_atom": 31, "magnetic_order": "antiferromagnetic", "kind_of_order_is_decided_in_this_method": false}, "run_times": {"this_property": ["Our DFT code, r²SCAN+U single point with Bader charges (24 atoms, 140 k-points, spin-polarised): 64 s on 16 vCPUs (Intel Xeon)."]}}